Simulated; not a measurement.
{"formula": "Ni3(BO3)2", "space_group": "Pnnm", "property": "relaxed structure and ground state", "method": {"name": "RPBE", "program": "dft", "in_general": "The crystal is relaxed with density functional theory in a plane-wave PAW code, using RPBE, a GGA functional, with spin. DFT starts from a learned potential's guess (PET-MAD or PET-OMat) where that lies near the starting structure, and from the starting structure too where the guess goes far. A few collinear magnetic orders are tried wherever a moment survives, and the relaxation keeps the starting symmetry unless such an order lowers it. All this is at 0 K, for perfectly ordered crystals, without zero-point energy, spin–orbit coupling, a Hubbard U or long-range dispersion forces."}, "structure": {"cell": {"a": 4.517, "b": 5.554, "c": 8.459}, "sites": [["Ni", "2a", 0, 0, 0], ["Ni", "4f", 0, 0.5, 0.1837], ["B", "4g", 0.4601, 0.2514, 0], ["O", "4g", 0.2452, 0.6775, 0], ["O", "8h", 0.199, 0.7006, 0.3606]], "relaxed_in": "RPBE", "starting_structure": "a measured one from the Crystallography Open Database", "before_relaxation": {"space_group": "Pnnm", "cell": {"a": 4.459, "b": 5.396, "c": 8.297}, "sites": [["Ni", "2a", 0, 0, 0], ["Ni", "4f", 0, 0.5, 0.1843], ["B", "4g", 0.4561, 0.2551, 0], ["O", "4g", 0.2489, 0.6757, 0], ["O", "8h", 0.2012, 0.7011, 0.3601]]}}, "values": {"volume_Å3_per_atom": 9.64, "density_g_per_cm3": 4.6, "formation_energy_eV_per_atom": -1.302, "band_gap_eV": 1.15, "least_direct_gap_eV": 1.17, "magnetic_order": "antiferromagnetic", "net_spin_moment_μB_per_formula_unit": 0.0, "largest_atomic_spin_moment_μB": 1.57}, "measured": ["Measured at an unlisted temperature: a = 4.459 Å, b = 5.396 Å and c = 8.297 Å (Zeitschrift für Kristallographie 166, 129, 1984; COD 9011451). The relaxed volume is 6.3% larger. In the measured cell, the relaxed fractional coordinates put every atom within 0.03 Å of its measured place."], "notes_on_the_results": {"notes": ["Relaxed Ni₃(BO₃)₂: space group Pnnm, 22 atoms in the primitive cell, 9.64 Å³ per atom, 4.60 g/cm³", "Neighbours: Ni1 has 6 O (2 at 2.11 and 4 at 2.12 Å) [NiO₆ octahedron, angles 68 to 112°]. Ni2 has 6 O (2 at 2.07, 2 at 2.15 and 2 at 2.18 Å) [NiO₆ octahedron, angles 81 to 105°]. B has 3 O (1 at 1.39 and 2 at 1.41 Å). O1 has 1 B at 1.39 Å and 3 Ni (1 at 2.11 and 2 at 2.15 Å). O2 has 1 B at 1.41 Å and 3 Ni (1 at 2.07, 1 at 2.12 and 1 at 2.18 Å). The shortest Ni–Ni distance is 3.11 Å.", "Formation energy: −1.302 eV per atom, from ferromagnetic fcc Ni (space group Fm-3m), α-rhombohedral B (space group R-3m) and O₂ molecules.", "Magnetism: antiferromagnetic, with no net moment. Spins are parallel out to 3.18 Å, and opposed in half of the Ni1–Ni2 pairs at 3.50 Å and in half of the Ni2–Ni2 pairs at 3.75 Å. The moments within atomic spheres, whose radii are about 0.4 of each atom's shortest bond and so grow with it, are Ni1 ±1.54; Ni2 ±1.57; O1 ±0.10; O2 ±0.12 and ±0.05 μB.", "This is the lowest state found from 26 collinear starts. On the structure relaxed from parallel spins, rougher runs with fewer k-points give the states these energies in meV per Ni, by the share of pairs that are opposed: this order (none of Ni2–Ni2 at 3.12 Å, half of Ni1–Ni2 at 3.50 Å and 2/5 of Ni1–Ni1 at 5.55 Å), −19.9; all of Ni2–Ni2 at 3.12 Å, half of Ni1–Ni2 at 3.50 Å and none of Ni1–Ni1 at 5.55 Å, −16.5; all of Ni2–Ni2 at 3.12 Å, half of Ni1–Ni2 at 3.50 Å and 4/5 of Ni1–Ni1 at 5.55 Å, −16.3; parallel, 0. With each relaxed and with the full k-points, this state lies 20 meV per Ni below parallel spins. The list leaves out further states, from −15.2 up.", "Band gap (RPBE): 1.15 eV, indirect. The least direct gap is 1.17 eV. That is in the zone of the magnetic cell, which is twice as large as the crystal's primitive cell and folds its bands."]}, "run_times": {"this_calculation": ["RPBE single point, 23 runs: from 12 s (22 atoms, 72 k-points, light settings) to 3.0 min (44 atoms, 36 k-points, spin-polarised, light settings) on 4 vCPUs, summing to 21 min.", "RPBE single point, 10 runs (spin-polarised): from 7 s (44 atoms, 32 k-points, light settings) to 24 s (44 atoms, 96 k-points) on 16 vCPUs, summing to 2.3 min.", "RPBE relaxation, 2 runs (spin-polarised): 1.9 min (22 atoms, 108 k-points, 10 steps) and 2.1 min (44 atoms, 96 k-points, 6 steps) on 16 vCPUs.", "RPBE single point with band energies, 2 runs (44 atoms, 96 k-points, spin-polarised): 59 s (bands at 73 k-points) and 83 s (bands at 51 k-points) on 16 vCPUs (AMD EPYC).", "Together these used 3.7 vCPU-hours."]}}